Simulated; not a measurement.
{"formula": "MgZr5Ni6", "space_group": "Immm", "property": "electric field gradients and quadrupole couplings", "method": {"name": "r²SCAN", "program": "our DFT code", "known_error": "In our tests on 74 crystals, 83 quadrupole couplings of various elements lay typically 10% from the measured ones, and within 25% four times in five, though small ones can be far off."}, "notes": ["The gradients are for atoms at rest. Vzz is the tensor's principal value of largest size. A coupling is the size of eQVzz/h, for the isotope's tabulated quadrupole moment Q (Stone, IAEA, INDC(NDS)-0833, 2021). A site's number counts its element's sites in the structure's order."], "caution": "Some of these results are doubtful; see the notes after them.", "values": {"sites": {"Mg": {"Vzz_1e21_V_per_m2": 0.68, "asymmetry": 0.6, "Vzz_axis": "along c", "isotope": "25Mg", "quadrupole_coupling_size_MHz": 3.25, "highest_NQR_line_MHz": 0.918}, "Zr1": {"Vzz_1e21_V_per_m2": -4.82, "asymmetry": 0.91, "isotope": "91Zr", "quadrupole_coupling_size_MHz": 20.5, "highest_NQR_line_MHz": 5.51}, "Zr2": {"Vzz_1e21_V_per_m2": -1.63, "asymmetry": 0.1, "isotope": "91Zr", "quadrupole_coupling_size_MHz": 6.92, "highest_NQR_line_MHz": 2.07}, "Zr3": {"Vzz_1e21_V_per_m2": 4.02, "asymmetry": 0.54, "isotope": "91Zr", "quadrupole_coupling_size_MHz": 17.1, "highest_NQR_line_MHz": 4.88}, "Ni1": {"Vzz_1e21_V_per_m2": 2.65, "asymmetry": 0.82, "isotope": "61Ni", "quadrupole_coupling_size_MHz": 10.4, "highest_NQR_line_MHz": 5.74}, "Ni2": {"Vzz_1e21_V_per_m2": 1.79, "asymmetry": 0.15, "isotope": "61Ni", "quadrupole_coupling_size_MHz": 7.01, "highest_NQR_line_MHz": 3.52}}}, "structure": {"cell": {"a": 4.509, "b": 6.397, "c": 13.463}, "sites": [["Mg", "2a", 0, 0, 0], ["Zr", "2d", 0.5, 0, 0.5], ["Zr", "4i", 0, 0, 0.3286], ["Zr", "4j", 0.5, 0, 0.1518], ["Ni", "4h", 0, 0.2142, 0.5], ["Ni", "8l", 0, 0.2755, 0.183]], "relaxed_in": "r²SCAN", "starting_structure": "a calculated one from the Alexandria database"}, "ground_state": {"method": "r²SCAN", "program": "our DFT code", "energy_above_hull_meV_per_atom": 86, "magnetic_order": "none"}, "notes_on_the_results": {"notes": ["The gradient at Ni1 and Ni2 is less sure than the known error says. In our repeats of gradients over 0.3 × 10²¹ V/m² that passed our other checks, our DFT code's and VASP's sizes differed by over a quarter at 17 of 48 sites of Ni and 12 of 44 of Ir, against 4% of all others.", "At Zr1, Zr2, Zr3, Ni1 and Ni2, a coarser mesh of k-points may change the gradient by up to a quarter, or by 0.04 × 10²¹ V/m² where it is small.", "Where the asymmetry is near 1, Vzz's sign and axis say little."]}, "run_times": {"this_property": ["Our DFT code, r²SCAN single point with electric field gradients, 2 runs (12 atoms): 15 s (480 k-points) and 19 s (960 k-points) on 16 vCPUs."]}}